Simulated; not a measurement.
{"film": "amorphous In–Zn oxide (In:Zn = 1:5)", "defect": "an oxygen vacancy", "method": "Plane-wave PAW DFT in VASP 6.6.1, with the potentials In_d, Ga_d_GW, Zn, O and H, at 450 eV, in a periodic amorphous cell of about 72 metal atoms, made self-consistent at the one k-point (¼, ¼, ¼). Each run begins with a rough one in PBEsol, which in a charged cell gives a BRMIX warning, as it starts from neutral atoms. Every run is a single point at a structure that r²SCAN relaxed in our DFT code, in a cell that a learned potential had quenched. A defect's structure is a minimum from a search about one site. It needn't be the lowest there, nor its charge the stable one. The cell has one defect for about 100 O, and a uniform background cancels any charge. Its O are matched to the perfect film's by the least movement, which also names any vacant site, and a distance from the defect is from the nearest of that site and its H. The O K edge is the absorption of X-rays by one O's 1s electron, in the dipole approximation, as the mean of three polarisations. The cell is made self-consistent, without spin, with a whole 1s electron or half of one taken from that O and from the cell, in the meta-GGA r²SCAN or LAK. With that density held, the empty levels are found at four special k-points. A line's energy is its level, plus the cost in total energy of the whole hole in the same functional, plus one constant for each method, which puts crystalline ZnO's highest peak at 537.6 eV, the median of seven published spectra, which span 1.1 eV. Lines are Gaussians, 1 eV wide at half height, and there are no vibrations or excitations of a second electron. Everything is for 528 to 548 eV. The edge is where the cross-section first reaches 0.25 Mb, the mean energy is weighted by it, and a peak is a maximum that stands out by 3% of the highest. An initial-state shift is the depth of r²SCAN's 1s level with no hole, less the mean in the perfect cell. For that, the levels of the half of the atoms that lie furthest from the defect are aligned with the perfect cell's. The O is the hydroxyl's, or at a vacancy the one within 4 Å whose level the vacancy changes most, up or down. It's compared with the O at the same site of the perfect film. A film's spectrum would be the mean over all its O. In, Ga and Zn count as bonded to O within 2.65, 2.35 and 2.5 Å, and to H within 2.45, 2.2 and 2.25, and H to O within 1.3.", "film's_making": "The film is modelled by 6 cubic, periodic and stoichiometric cells of 150 atoms, with no surface and no hydrogen of their own. A learned potential cooled each from a melt, at 30 K/ps from 1,900 to 700 K, at no pressure. Most compositions were cooled more slowly, but those like this one then tend to crystallise. 2 more of this film's cells were dropped for beginning to crystallise. r²SCAN relaxed the cells to zero pressure, though a cube keeps a shear stress of about 1 GPa, and aged them: it put a vacancy (neutral, and +2) or a proton at each O, or a hydride beside each metal atom, relaxed, undid that and relaxed again, and kept any form that was over 0.04 eV lower with no O–O or metal–metal bond. A wider search can still find lower ones. A sputtered or ALD film isn't made so, and its structure may differ.", "known_errors": "At three sites in r²SCAN with a whole hole, a 3×3×3 mesh in place of the four k-points changed the cross-section by 1% on average, and moved the edge and peaks by at most 0.1 eV, though a faint peak can come or go. No larger cell was tried, and no second code has repeated a spectrum.", "lab_check": "Six measured peaks of crystalline β-Ga₂O₃, In₂O₃ and Mg(OH)₂ were compared with our nearest ones. On the scale that we had fixed beforehand, from the highest peaks of ZnO and MgO, r²SCAN's with a whole hole were 1.0 eV off on average, or 30% of the peaks' spacing, which misses our bar of 15%. That matched different peaks of MgO, so after seeing the spectra we set the scale here on ZnO alone. On it the miss is 0.5 eV (15%) with a whole hole in either functional, which is no fresh test. Half a hole does as well on the oxides, but gives no separate first peak in the hydroxide. The heights weren't checked, and we found no measured spectrum of a film like these or of a defect.", "series": "O K edges: oxygen vacancies in amorphous In–Zn oxide (In:Zn = 1:5)", "cell": {"name": "cell 6, site 99", "atoms_with_no_defect": "In12 Zn60 O78", "side_Å": 12.22, "film's_density_g/cm³": 5.92}, "charge": "0", "metals_about_the_vacant_site_in_the_perfect_film": "InZn3", "atoms_within_4_Å_of_the_defect_or_described_below,_by_their_numbers_in_this_cell,_xyz_in_Å": "the vacant site: 0.00 0.00 0.00; Zn 55: -0.46 -1.16 0.35; Zn 22: -0.62 1.25 0.57; Zn 36: -0.68 -0.18 -2.00; In 3: 2.31 1.23 -0.29; O 134: 0.71 2.52 -0.38; O 129: -1.70 -1.71 -1.11; O 148: 0.63 -2.56 1.05; O 124: 2.54 -0.63 -1.15; O 96: 2.41 0.28 1.65; O 145: -0.36 1.61 2.49; O 130: -0.98 1.68 -2.45; O 106: -2.29 2.21 0.45; O 146: 0.62 -1.34 -2.91; In 9: 2.72 -1.76 0.95; Zn 54: 1.18 0.59 3.12; Zn 37: 2.07 -2.38 -1.91; Zn 69: 0.68 2.71 -2.45; Zn 19: 0.06 -2.57 2.97; Zn 25: 2.27 -0.17 -3.23; Zn 26: -2.25 2.99 -1.30", "about_this_form": ["In r²SCAN this form's highest filled level lies 0.3 to 0.7 eV under the conduction edge. ", "The perfect film here is a lower form of the cell, to which the search for this defect led.", "The film doesn't go back once this defect is undone, so its changes include a lasting rearrangement."], "O": "atom 148", "is": "the most changed O within 4 Å", "neighbours_(and_how_many_O_each_metal_has)": "Zn at 1.91 Å (2 O), Zn at 2.00 Å (4 O), Zn at 2.09 Å (4 O), In at 2.24 Å (6 O)", "from_the_defect_Å": 2.84, "in_the_perfect_film": "Zn at 1.96 Å (4 O), Zn at 2.03 Å (4 O), Zn at 2.03 Å (4 O), In at 2.16 Å (5 O)", "moved_from_there_Å": 0.23, "initial-state_shift_in_r²SCAN_eV": 0.33, "of_which_the_change_from_the_perfect_film_eV": 0.39, "absorption_in_the_perfect_film": {"cross-section_in_Mb_at_every_0.5_eV_from_528_eV": {"r²SCAN, whole hole": "0.00 0.00 0.00 0.00 0.00 0.01 0.05 0.14 0.31 0.52 0.77 1.01 1.06 0.96 0.77 0.71 0.72 0.75 0.72 0.63 0.60 0.64 0.68 0.66 0.59 0.49 0.42 0.42 0.46 0.47 0.49 0.50 0.46 0.40 0.36 0.35 0.35 0.38 0.42 0.44 0.43", "r²SCAN, half a hole": "0.00 0.00 0.00 0.00 0.02 0.05 0.10 0.20 0.34 0.50 0.76 1.03 1.09 0.93 0.84 0.86 0.90 0.92 0.80 0.70 0.72 0.80 0.83 0.82 0.73 0.60 0.54 0.55 0.56 0.59 0.61 0.60 0.53 0.47 0.43 0.41 0.42 0.44 0.48 0.49 0.46", "LAK, whole hole": "0.00 0.00 0.00 0.00 0.00 0.02 0.06 0.15 0.32 0.53 0.80 1.02 1.04 0.92 0.73 0.68 0.70 0.71 0.69 0.61 0.59 0.62 0.65 0.62 0.57 0.48 0.40 0.40 0.44 0.46 0.48 0.48 0.45 0.39 0.36 0.34 0.34 0.37 0.41 0.44 0.43"}, "peaks_in_eV_(and_Mb)": {"r²SCAN, whole hole": "533.9 (1.07), 536.6 (0.75), 539.1 (0.68), 543.3 (0.50)", "r²SCAN, half a hole": "533.8 (1.11), 536.3 (0.93), 539.1 (0.83), 543.1 (0.61), 547.3 (0.49)", "LAK, whole hole": "533.8 (1.05), 536.5 (0.71), 539.0 (0.65), 543.3 (0.48)"}, "edge_eV": {"r²SCAN, whole hole": 531.85, "r²SCAN, half a hole": 531.68, "LAK, whole hole": 531.81}, "mean_energy_eV": {"r²SCAN, whole hole": 538.7, "r²SCAN, half a hole": 538.85, "LAK, whole hole": 538.67}}, "absorption_with_the_defect": {"cross-section_in_Mb_at_every_0.5_eV_from_528_eV": {"r²SCAN, whole hole": "0.00 0.00 0.00 0.00 0.00 0.02 0.06 0.17 0.33 0.47 0.74 1.09 1.19 1.07 0.88 0.78 0.82 0.80 0.68 0.58 0.50 0.44 0.43 0.44 0.46 0.50 0.49 0.49 0.48 0.45 0.43 0.45 0.45 0.40 0.38 0.36 0.36 0.39 0.41 0.39 0.35", "r²SCAN, half a hole": "0.00 0.00 0.00 0.00 0.02 0.07 0.14 0.25 0.34 0.48 0.78 1.11 1.24 1.12 0.96 1.00 1.06 0.95 0.84 0.75 0.62 0.57 0.55 0.54 0.57 0.59 0.60 0.60 0.56 0.53 0.54 0.55 0.50 0.47 0.44 0.42 0.44 0.47 0.45 0.41 0.37", "LAK, whole hole": "0.00 0.00 0.00 0.00 0.00 0.02 0.08 0.20 0.34 0.48 0.77 1.10 1.16 1.03 0.84 0.75 0.80 0.76 0.64 0.55 0.47 0.41 0.41 0.42 0.44 0.48 0.49 0.48 0.47 0.43 0.41 0.43 0.43 0.39 0.38 0.36 0.36 0.39 0.41 0.39 0.35"}, "peaks_in_eV_(and_Mb)": {"r²SCAN, whole hole": "533.9 (1.19), 536.1 (0.83), 540.6 (0.50), 547.0 (0.41)", "r²SCAN, half a hole": "534.0 (1.24), 535.9 (1.06), 541.3 (0.61), 546.6 (0.47)", "LAK, whole hole": "533.8 (1.17), 536.1 (0.80), 540.8 (0.49), 547.0 (0.41)"}, "edge_eV": {"r²SCAN, whole hole": 531.76, "r²SCAN, half a hole": 531.49, "LAK, whole hole": 531.67}, "mean_energy_eV": {"r²SCAN, whole hole": 538.53, "r²SCAN, half a hole": 538.57, "LAK, whole hole": 538.49}}, "change_from_the_perfect_film_eV": {"edge": {"r²SCAN, whole hole": -0.1, "r²SCAN, half a hole": -0.19, "LAK, whole hole": -0.14}, "mean energy": {"r²SCAN, whole hole": -0.17, "r²SCAN, half a hole": -0.28, "LAK, whole hole": -0.17}}, "run_times": ["r²SCAN ground state, with core levels and field gradients, in VASP, 2 runs (149 to 150 atoms): 358 to 406 s each on 16 vCPUs (AMD EPYC).", "r²SCAN single point with a core hole, and its absorption at that density, in VASP, 2 runs (149 to 150 atoms): 874 to 1,467 s each on 16 vCPUs (AMD EPYC).", "r²SCAN single point with half a core hole, and its absorption at that density, in VASP, 2 runs (149 to 150 atoms): 965 to 1,556 s each on 16 vCPUs (AMD EPYC).", "LAK single point with a core hole, and its absorption at that density, in VASP, 2 runs (149 to 150 atoms): 1,503 to 2,131 s each on 16 vCPUs (AMD EPYC).", "LAK ground state, with core levels and field gradients, in VASP, 2 runs (149 to 150 atoms): 326 to 505 s each on 16 vCPUs (AMD EPYC, Intel Xeon)."]}